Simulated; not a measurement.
{"formula": "FeNi4Al5", "space_group": "P4/mmm", "property": "magnetic ordering temperature, exchange couplings and magnons", "method": {"name": "r²SCAN linear response, with a classical Monte Carlo", "program": "The DFT code and UppASD 6.0.2"}, "notes": ["The spins are turned slightly, with all the electrons free to relax, and the energy is mapped on E = −Σ J e·e over pairs of unit vectors, so a positive J favours parallel spins.", "The Curie–Weiss temperature is much rougher than an ordering temperature, and can have the wrong sign where couplings compete.", "A coupling's neighbours are the number of such pairs that an atom of its first site has, on average.", "The remaining notes are on the crystal's structure and ground state.", "r²SCAN puts the magnetic metals Cr, Fe and Co too low in energy beside many of their compounds, so one that has been made can seem unstable, most of all where that element is among its competing phases.", "r²SCAN can give a metal moments that are too large, or that the real one lacks, and can choose the wrong order."], "caution": "Some of these results are doubtful; see the notes after them.", "values": {"neel_temperature_K": 254, "mean_field_temperature_K": 419, "curie_weiss_temperature_K": -158, "model_keeps_the_order": true, "magnon_bandwidth_meV": 129, "fastest_magnon_speed_km_per_s": 43, "mean_spins_with_what_they_induce_μB": {"Fe": 2.21}, "chief_couplings": [{"pair": "Fe–Fe", "distance_Å": 2.85, "neighbours": 2, "spins": "parallel", "J_meV": 28.2}, {"pair": "Fe–Fe", "distance_Å": 2.85, "neighbours": 2, "spins": "opposed", "J_meV": -8.3}, {"pair": "Fe–Fe", "distance_Å": 4.03, "neighbours": 4, "spins": "opposed", "J_meV": -21.9}, {"pair": "Fe–Fe", "distance_Å": 5.7, "neighbours": 2, "spins": "parallel", "J_meV": 9.5}, {"pair": "Fe–Fe", "distance_Å": 5.7, "neighbours": 2, "spins": "parallel", "J_meV": -2.8}, {"pair": "Fe–Fe", "distance_Å": 6.37, "neighbours": 8, "spins": "half opposed", "J_meV": -2.6}, {"pair": "Fe–Fe", "distance_Å": 8.06, "neighbours": 4, "spins": "parallel", "J_meV": 1.8}, {"pair": "Fe–Fe", "distance_Å": 14.94, "neighbours": 4, "spins": "opposed", "J_meV": 1.4}, {"pair": "Fe–Fe", "distance_Å": 14.94, "neighbours": 4, "spins": "parallel", "J_meV": 0.9}, {"pair": "Fe–Fe", "distance_Å": 15.73, "neighbours": 4, "spins": "opposed", "J_meV": -1.8}, {"pair": "Fe–Fe", "distance_Å": 15.73, "neighbours": 4, "spins": "opposed", "J_meV": 0.0}]}, "structure": {"cell": {"a": 2.851, "c": 14.664}, "sites": [["Fe", "1a", 0, 0, 0], ["Ni", "2g", 0, 0, 0.2053], ["Ni", "2g", 0, 0, 0.4015], ["Al", "1d", 0.5, 0.5, 0.5], ["Al", "2h", 0.5, 0.5, 0.1067], ["Al", "2h", 0.5, 0.5, 0.3038]], "relaxed_in": "r²SCAN", "starting_structure": "a calculated one from the Alexandria database"}, "ground_state": {"method": "r²SCAN", "program": "dft", "energy_above_hull_meV_per_atom": 23, "magnetic_order": "antiferromagnetic", "kind_of_order_is_decided_in_this_method": null}, "notes_on_the_results": {"notes": ["With all its spins parallel, the crystal lies 18 meV per spin above this order in r²SCAN, which is far less than in the model. So its spins don't follow the model, and none of these values can be relied on.", "In this calculation it is a metal.", "All of one atom's couplings add up to: Fe +182 meV. In such a sum each counts as positive where it favours this order. The model fades them out between 12 and 24 Å, and each sum is of the faded ones, though the chief couplings are given whole. Pairs that the crystal's symmetry relates have different couplings in this order, which no Heisenberg model on a rigid lattice would give. One cause may be that the order strains the cell, so that the pairs' lengths differ from those listed by up to 0.08 Å. The couplings are therefore averaged, and then add up to: Fe +108 meV. In the model, parallel spins lie 75 meV per spin above this order, with the structure held.", "In the model this order is stable against every small turn, so no spiral, canting or other order lies lower. That is for the averaged couplings. With those that were calculated, a small turn lowers this order's energy. But the DFT code, with all the couplings that its k-mesh gives and none faded out, warned that the order is unstable. So it is doubtful that the order holds, though the model keeps it.", "The magnons are from linear spin-wave theory without anisotropy. The long waves' speed in the slowest direction couldn't be settled. The higher magnons would be broadened by the electrons' spin flips.", "The response is on a k-mesh of 400 points, with a smearing of 0.1 eV.", "A metal's distant couplings converge slowly. In our test on 142 metals of up to 16 atoms, by the force theorem, a k-mesh 1.5 times as fine, with the couplings faded out by 36 Å, changed the mean-field temperature by a median 1%. It changed those stiffnesses and magnon speeds that we would give as values by a median 3%, and one in ten by over 14%, and it reversed the order's stability against small turns in 9 of the metals.", "The remaining notes are on the crystal's structure and ground state.", "Whether the kind of order is decided isn't given, since it didn't pass our checks.", "In its magnetic order, a distortion strains the crystal by up to 1.4%, which is averaged out in the structure that is given."]}, "run_times": {"this_property": ["r²SCAN single point (20 atoms, 60 k-points, spin-polarised, light settings): 15 s on 4 vCPUs (AMD EPYC).", "r²SCAN single point with exchange couplings (20 atoms, 400 k-points, spin-polarised): 10 min on 16 vCPUs (Intel Xeon).", "UppASD, classical Heisenberg Monte Carlo temperature scan with the model's ground state and spin waves (2 spins and 502 couplings per cell, supercells of some thousands of spins): 4.2 min on 2 vCPUs (AMD EPYC).", "Together these used 2.9 vCPU-hours."]}}